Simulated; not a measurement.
{"formula": "Zr2NiN", "space_group": "Cmcm", "property": "relaxed structure and formation energy", "method": {"name": "r²SCAN", "program": "our DFT code", "known_error": "On compounds other than oxides and halides in our tests, it missed measured formation enthalpies by 0.06 eV per atom and volumes by 1.6% on average. Its competing phases and elements may have used any of our builds. Put on one zero, their energies agreed within 0.13 meV per atom in nine of ten, but about one magnetic run in fifty ended in another state."}, "notes": ["A learned potential took the relaxation's first steps, and DFT finished it. No distortion of lower symmetry was looked for, except any that an order of spins or orbitals brings, so the crystal may be unstable against one.", "The hull is built from a list of measured and predicted phases of these elements, in the same method. Most of those were relaxed by a learned potential and then loosely by DFT, which in a few left the potential's cell as it was.", "In our tests the cohesive energies of 22 transition metals missed by 0.4 eV per atom on average, and a compound carries its elements' errors in proportion.", "The states at the Fermi level are averaged over about 0.1 eV.", "A label such as Zr1 counts that element's sites, in the structure's order.", "The formation energy is relative to ω-Zr (lower in r²SCAN than its usual form), ferromagnetic fcc Ni and N₂ molecules.", "Our list of phases has no other structure of this formula, so none was compared."], "structure": {"cell": {"a": 3.349, "b": 20.087, "c": 3.42}, "sites": [["Zr", "4c", 0, 0.0832, 0.25], ["Zr", "4c", 0, 0.3037, 0.25], ["Ni", "4c", 0, 0.458, 0.25], ["N", "4c", 0, 0.1936, 0.25]], "relaxed_in": "r²SCAN", "before_relaxation": {"source": "a calculated one from the Alexandria database", "space_group": "Cmcm", "cell": {"a": 3.34, "b": 20.287, "c": 3.464}, "sites": [["Zr", "4c", 0, 0.0845, 0.25], ["Zr", "4c", 0, 0.3034, 0.25], ["Ni", "4c", 0, 0.4586, 0.25], ["N", "4c", 0, 0.1936, 0.25]]}}, "values": {"formation_energy_eV_per_atom": -1.148, "energy_above_hull_meV_per_atom": 56, "cohesive_energy_eV_per_atom": 6.35, "band_gap_eV": 0.0, "states_at_fermi_level_per_eV_per_atom": 0.48, "unenhanced_sommerfeld_coefficient_mJ_per_K2_per_mol_of_atoms": 1.13, "density_g_per_cm3": 7.37, "volume_Å3_per_atom": 14.38, "magnetic_order": "none", "dimensions_of_bonding": 3, "is_polar": false, "nearest_neighbours_Å": {"Zr–N": 2.21, "Ni–Ni": 2.4}, "neighbours": {"Zr1": "1 N at 2.22 Å, 6 Ni (4 at 2.53 and 2 at 3.02 Å) and 8 Zr (4 at 3.30, 2 at 3.35 and 2 at 3.42 Å)", "Zr2": "5 N (1 at 2.21 and 4 at 2.39 Å), 1 Ni at 3.10 Å and 12 Zr at 3.22 to 3.42 Å", "Ni": "2 Ni at 2.40 Å and 7 Zr (4 at 2.53, 2 at 3.02 and 1 at 3.10 Å)", "N": "6 Zr (1 at 2.21, 1 at 2.22 and 4 at 2.39 Å) [NZr₆ octahedron]"}, "lowest_mixture_of_other_formulas": [{"formula": "ZrN", "space_group": "P6_3/mmc", "share_of_atoms": 0.5, "formation_energy_eV_per_atom": -1.953, "structure_is_from": "our own calculations"}, {"formula": "ZrNi", "space_group": "Cmcm", "share_of_atoms": 0.5, "formation_energy_eV_per_atom": -0.456, "structure_is_from": "the Materials Project"}], "energy_above_that_mixture_meV_per_atom": 56}, "repeats": [{"of": "relaxation and ground state", "report": ["VASP relaxed Zr₂NiN again in r²SCAN, from our DFT code's structure but with its own starting spins, with VASP's own PAW files and energies of the elements. Our DFT code's values are in brackets.", "It has space group Cmcm, with a = 3.349 Å (3.349 Å), b = 20.107 Å (20.087 Å), c = 3.417 Å (3.420 Å), and no atom shifted by more than 0.004 Å within the cell.", "Formation energy: −1.149 eV per atom (−1.148).", "Volume: 14.38 Å³ per atom (14.38).", "Gap: 0.00 eV (0.00)."], "run_times": {"this_calculation": ["The learned potential PET-OMat, finite-difference Hessian to precondition DFT's relaxation, 2 runs (8 atoms): 12 to 14 s each on 4 vCPUs (AMD EPYC)."]}}], "notes_on_the_results": {"notes": ["Through its 1 N, Zr1 shares corners with 5 Zr (Zr–N–Zr 91 to 180°). Through its 5 N, Zr2 shares edges with 8 Zr, and corners with 9 Zr (Zr–N–Zr 91 to 180°). That count leaves out Ni.", "The ZrN in the mixture lies 16 meV per atom below a measured form, which is in space group Fm-3m (COD 1538058).", "No lower state came from starting with parallel or opposed spins."]}, "run_times": {"relaxation_and_ground_state": ["The learned potential PET-OMat, first guess at the structure, which DFT may not use (8 atoms): 11 s on 4 vCPUs (AMD EPYC).", "Our DFT code, r²SCAN single point, 9 runs (8 atoms): from 11 s (432 k-points, light settings) to 31 s (432 k-points, spin-polarised, light settings) on 4 vCPUs (Intel Xeon), summing to 2.7 min.", "Our DFT code, r²SCAN single point, 4 runs (16 atoms, spin-polarised, light settings): from 19 s (200 k-points) to 39 s (240 k-points) on 16 vCPUs (Intel Xeon), summing to 1.9 min.", "Our DFT code, r²SCAN relaxation, 2 runs (8 atoms): 9 s (432 k-points, 6 steps) and 15 s (810 k-points, 5 steps) on 16 vCPUs (Intel Xeon).", "Our DFT code, r²SCAN single point with band energies (8 atoms, 480 k-points, bands at 333 k-points): 12 s on 16 vCPUs (Intel Xeon).", "Together these used 51 vCPU-minutes."]}}